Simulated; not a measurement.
{"formula": "Mg2(BO3)F", "space_group": "Pnma", "property": "point defect", "of": {"defect": "Li on Mg's site", "site": ["Mg", "4c", 0.1345, 0.25, 0.57]}, "method": {"name": "r²SCAN supercell at one k-point, searched from several starting structures in PBEsol, relaxed in VASP, given its energies by single points in our DFT code, corrected for its size, and set against HSE06's band edges", "program": "VASP 6.6.1 for the supercells' structures, with our DFT code for their energies, our DFT code for the band edges and the permittivity, and pydefect 0.10.1 for the correction", "known_error": "Twenty-four acceptors' levels were 0.26 eV from measured ones on average, and mostly too deep, and localised holes were up to 0.8 eV too deep; formation energies were 0.5 eV off for Schottky and Frenkel pairs, nearly all in halides, and a like calculation of neutral oxygen vacancies was 0.8 eV off. All those tests but the oxygen vacancies' had VASP's energies for the supercells, and not our DFT code's. The cells weren't relaxed again in our DFT code, which would usually change the energies only slightly. A capture's relaxation and emission peak are more sensitive to that."}, "notes": ["Charges from +1 to −1 were calculated, in a supercell of 112 atoms whose images lie 11.2 Å apart. There, at one mean-value k-point, away from Γ, VASP relaxed nine defect structures with PBEsol, and then, with r²SCAN, the best at each charge that the defect held. A relaxation stops, often at its first step in the second functional, once it is predicted to gain under 4 meV more in the first or 8 meV in the second, and that gain is counted. One that runs out of steps may have up to 50 meV left. The size correction (after Kumagai and Oba) uses a static permittivity of 5.9 to 9.1 by axis. Of two sites it is on the one that is lowest at a charge of −1, by 0.66 eV in PBEsol. Its other charges were started only there, and on another site its levels may differ.", "The remaining notes are on the crystal's structure and ground state.", "The gap in r²SCAN is typically 20 to 30% too narrow, by our tests."], "caution": "Some of these results are doubtful; see the notes after them.", "structure": {"cell": {"a": 9.328, "b": 3.091, "c": 9.41}, "sites": [["Mg", "4c", 0.1017, 0.25, 0.1813], ["Mg", "4c", 0.1345, 0.25, 0.57], ["B", "4c", 0.173, 0.25, 0.87], ["O", "4c", 0.0285, 0.25, 0.8571], ["O", "4c", 0.2387, 0.25, 0.0025], ["O", "4c", 0.2569, 0.25, 0.7483], ["F", "4c", 0.0081, 0.25, 0.39]], "relaxed_in": "r²SCAN", "starting_structure": "a measured one from the Crystallography Open Database"}, "values": {"host_band_gap_eV": 6.54, "stable_charges": [0, -1], "further_charges_may_be_stable": true, "transition_levels": [{"charges": "0/-1", "above_valence_band_eV": 2.04, "below_conduction_band_eV": 4.5, "kind": "hole localised at the defect"}], "formation_energy_with_fermi_level_at_valence_band_top_eV": {"0": 0.53, "-1": 2.57}, "formation_energy_with_fermi_level_in_mid_gap_eV": -0.7, "growth_for_these_energies": {"favours_the_defect": "most", "chemical_potentials_from_elements_at_0_K_eV": {"Li": -3.02, "Mg": -5.05}, "in_equilibrium_with": ["O₂ gas at 1000 K and 1 bar", "solid Mg₃(BO₃)F₃ from the Materials Project", "solid Mg₅(BO₃)₃F from the Materials Project", "solid LiF from the Materials Project", "solid LiBO₂ from the Materials Project"]}, "unpaired_electrons": {"0": 1, "-1": 0}, "capture_of_a_carrier": {"charge_before": 0, "captures": "electron", "zero_phonon_line_eV": 4.5, "relaxation_energy_eV": 1.45, "mean_phonon_energy_meV": 93, "huang_rhys_factor": 15.6, "classical_barrier_to_nonradiative_capture_eV": 1.6, "emission_peak_if_radiative_eV": 3.05, "emission_width_at_300_K_eV": 0.89}}, "ground_state": {"method": "r²SCAN", "program": "our DFT code", "energy_above_hull_meV_per_atom": 4, "magnetic_order": "none"}, "notes_on_the_results": {"notes": ["Aligned by the mean electrostatic potential, HSE06's valence-band top lies 0.91 eV below r²SCAN's, and its conduction-band bottom 0.25 eV above r²SCAN's, whose gap is 5.38 eV with the supercell's settings. Unless it is said below, a deep level stays put while those edges move, so its depth changes by that edge's shift.", "The formation energies and levels are from single points in our DFT code with r²SCAN, at the same k-point, on the structures that VASP relaxed: the perfect cell's and the defect's at charges of 0 and −1, and also as the trapped hole distorts it. The elements' energies are our DFT code's too, as the chemical potentials are. The structures, the spins, the orbitals that decide which states count and the relaxation that follows a capture are VASP's. So are r²SCAN's own gap and band edges above, and the energy by which the perfect crystal traps a carrier, which therefore compares only roughly with the energies here.", "At the level (0/−1) the hole is localised on a single O (one with 1 B and 2 Mg neighbours). Its energy is taken from the orbital that it empties, in the distorted cell with that orbital filled, since r²SCAN would spread it out, and moves with the valence-band top from r²SCAN to HSE06. It isn't known whether the defect can turn positive, since no starting structure put a second hole into the first one's distortion.", "At a charge of −1, it has 3 O at 2.03 to 2.08 Å and 3 F at 2.15 to 2.21 Å, where Mg had 3 O at 2.04 Å and 3 F at 2.07 Å. At a charge of 0 the defect has the localised hole. 69% of its orbital is on one O, with 22% on another O nearby. The first O's bond to B, of 1.36 Å, lengthens by 0.03 Å, and its 2 bonds to Mg, of 1.99 Å, lengthen by 0.15 Å.", "These energies put the crystal 4 meV per atom above its competing phases of other formulas, which is within the functional's error, so it is taken as level with them, which narrows the chemical potentials' range or fixes them.", "At a charge of 0 the defect can capture an electron from the conduction-band bottom, which frees 4.50 eV. The atoms then move, by 1.7 amu^½ Å in mass-weighted distance, and give 1.45 eV to phonons, so the emission peaks at 3.05 eV. Of that relaxation, 0.48 eV is the correction for the cell's size, mostly for the ions' polarisation beyond it. The motion and its forces are only those within the cell. By the forces that set off that motion, the phonons' mean energy is 93 meV, and so the Huang–Rhys factor is 16. That makes the band 0.86 eV wide at half its height in the cold, and 0.89 eV at 300 K. The two states' parabolas cross 1.6 eV up, which is the classical barrier to capture without light. Any error in HSE06's gap passes into these energies. Stiff modes rule the phonons' mean energy, so the Huang–Rhys factor is a lower bound. The electron is taken from its band's edge, though by this method it first traps itself in this crystal, by perhaps 0.83 eV, which would lower the zero-phonon line by as much. In our tests in GaN, this method's emission peaks were 0.15 to 0.9 eV too low.", "By this method a hole also traps itself in the perfect crystal, by 1.24 eV, so no more than the rest of its depth binds it to the defect.", "F₂ and O₂ are taken as no richer than at 1000 K and 1 bar, and all else is at 0 K. With the Fermi level less than 3.97 eV below the conduction-band bottom its energy is below zero, so it would form until it had pushed the Fermi level back.", "Only the nearest neighbours are listed, so longer bonds may be left out. HSE06 often makes so wide a gap too narrow, by a few tenths of an eV or, in the widest, by over 2 eV, so levels may lie further from one edge or both than is given, and one just inside the true gap may be missed. The edges' error also passes into the formation energies of charged states, and of those with a shallow or localised carrier."]}, "run_times": {"this_property": ["Our DFT code, r²SCAN single point (28 atoms, 32 k-points): 9 s on 4 vCPUs (AMD EPYC).", "Our DFT code, HSE06 single point with band energies (28 atoms, 24 k-points, bands at 2 k-points): 66 s on 16 vCPUs (AMD EPYC).", "Our DFT code, r²SCAN single point with band energies (28 atoms, 108 k-points, bands at 4 k-points): 21 s on 4 vCPUs (AMD EPYC).", "Our DFT code, r²SCAN DFPT Γ-point phonons, permittivity and Born charges with their ground state (28 atoms, 32 k-points, further k-points of its own for the field's response): 67 s on 16 vCPUs (AMD EPYC).", "pydefect, finite-size charge corrections, 18 runs: 2 to 5 s each on 4 vCPUs (AMD EPYC), summing to 50 s.", "Our DFT code, r²SCAN single point, 4 runs (112 atoms, 1 k-point): from 27 s (charged cell) to 94 s (spin-polarised) on 4 vCPUs (Intel Xeon), summing to 3.0 min.", "Our DFT code, r²SCAN single point with band energies (28 atoms, 108 k-points, bands at 14 k-points): 43 s on 4 vCPUs (Intel Xeon).", "Its runs, timed or not, include those on the perfect crystal, and any on an element, but not those behind its hull of competing phases."]}}